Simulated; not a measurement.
{"formula": "Ce2InGe2", "space_group": "P4/mbm", "property": "magnetic moments under pressure", "method": {"name": "r²SCAN, from cells of slightly less and more volume with the shape and atoms relaxed, at 0 K", "program": "dft", "known_error": "In our tests of r²SCAN on three strongly magnetic metals, the net moment's fall with pressure was within 12% of the measured one in two of them, but three times too small in YFe₂, and in 29 crystals whose d ln m/d ln V was 1 or more, another meta-GGA found no magnetic order in half, and typically differed by a factor of two in the rest."}, "notes": ["The remaining notes are on the crystal's structure and ground state.", "r²SCAN leaves the 4f electron of trivalent Ce at the Fermi level, which can make an insulator a metal. A partly filled 4f shell has several states in r²SCAN, and a calculation can end in one that is up to 0.1 eV per atom above the lowest.", "r²SCAN can give a metal moments that are too large, or that the real one lacks, and can choose the wrong order."], "caution": "Some of these results are doubtful; see the notes after them.", "structure": {"cell": {"a": 7.578, "c": 4.37}, "sites": [["Ce", "4g", 0.1814, 0.6814, 0], ["In", "2b", 0, 0, 0.5], ["Ge", "4h", 0.3832, 0.8832, 0.5]], "relaxed_in": "r²SCAN", "starting_structure": "a measured one from the Crystallography Open Database"}, "values": {"log_moment_slope_with_log_volume": 0.69, "hydrostatic_bulk_modulus_GPa": 58.6}, "ground_state": {"method": "r²SCAN", "program": "dft", "energy_above_hull_meV_per_atom": 0, "magnetic_order": "antiferromagnetic", "kind_of_order_is_decided_in_this_method": false}, "notes_on_the_results": {"notes": ["With 2% less and more volume (steps of 0.02 in ln V), and the shape and atoms relaxed, in the same magnetic order, the pressure changes by +1.23 and −1.11 GPa, which is a bulk modulus of 58.6 GPa. Each 1% of volume changes a by 0.41% and c by 0.17%.", "The integral of the spin density's size, which is 0.43 μB per atom, changes by −1.40% when squeezed and by +1.37% when stretched, so d ln m/d ln V is 0.69.", "Its elastic constants didn't settle whether the structure is mechanically stable, and these results are for it with its symmetry kept.", "The remaining notes are on the crystal's structure and ground state.", "The magnetic order is undecided, since the lowest states are too close to rank with confidence."]}, "run_times": {"this_property": ["r²SCAN relaxation in a fixed cell, 5 runs (20 atoms, 192 k-points, spin-polarised): from 2.3 min (1 step) to 4.8 min (4 steps) on 16 vCPUs (AMD EPYC), summing to 20 min."]}}